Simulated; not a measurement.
{"formula": "ScSbSe3", "space_group": "R3m", "property": "point defect", "of": {"defect": "interstitial H"}, "method": {"name": "r²SCAN+rVV10 supercell at one k-point, searched from several starting structures in PBEsol, corrected for its size, and set against HSE06's band edges", "program": "VASP 6.6.1, with our DFT code for the band edges and the permittivity, and pydefect 0.10.1 for the correction", "known_error": "Hydrogen's levels were 0.07 eV from measured ones on average in eight semiconductors; formation energies were 0.5 eV off for Schottky and Frenkel pairs, nearly all in halides, and a like calculation of neutral oxygen vacancies was 0.8 eV off."}, "notes": ["Charges from +1 to −1 were calculated, in a supercell of 50 atoms whose images lie 10.4 Å apart. There, at one mean-value k-point, away from Γ, VASP relaxed eleven defect structures with PBEsol, and then, with r²SCAN+rVV10, the best at each charge that the defect held. A relaxation stops, often at its first step in the second functional, once it is predicted to gain under 4 meV more in the first or 8 meV in the second, and that gain is counted. One that runs out of steps may have up to 50 meV left. The size correction (after Kumagai and Oba) uses a static permittivity of 12 to 53 by axis.", "H₂ is taken as no richer than at 1000 K and 1 bar, and all else is at 0 K.", "Only its likeliest places were calculated, so a lower one may have been missed. Only the nearest neighbours are listed, so longer bonds may be left out.", "The remaining notes are on the crystal's structure and ground state.", "Without spin–orbit coupling, a narrow gap in r²SCAN+rVV10 of a compound of Sb, Te, Hg or Tl can be too wide as well as too narrow.", "With spin–orbit coupling a gap in r²SCAN+rVV10 is usually too narrow, so it needn't be nearer the real one than the gap without."], "caution": "Some of these results are doubtful; see the notes after them.", "values": {"host_band_gap_eV": 1.24, "stable_charges": [1, -1], "further_charges_may_be_stable": true, "transition_levels": [{"charges": "+1/-1", "above_valence_band_eV": 0.73, "below_conduction_band_eV": 0.51}], "formation_energy_with_fermi_level_at_valence_band_top_eV": {"+1": 0.99, "-1": 2.44}, "formation_energy_with_fermi_level_in_mid_gap_eV": 1.61, "growth_for_these_energies": {"favours_the_defect": "most", "chemical_potentials_from_elements_at_0_K_eV": {"H": -0.71}, "in_equilibrium_with": ["H₂ gas at 1000 K and 1 bar"]}}, "structure": {"cell": {"a": 3.935, "c": 28.501}, "sites": [["Sc", "3a", 0, 0, 0], ["Sb", "3a", 0, 0, 0.2031], ["Se", "3a", 0, 0, 0.38], ["Se", "3a", 0, 0, 0.6077], ["Se", "3a", 0, 0, 0.8157]], "relaxed_in": "r²SCAN+rVV10", "starting_structure": "a calculated one, made by putting other elements into a structure from the Materials Project or the Crystallography Open Database and relaxing it with the learned potential PET-OMat"}, "ground_state": {"method": "r²SCAN+rVV10", "program": "our DFT code", "energy_above_hull_meV_per_atom": 41, "magnetic_order": "none"}, "notes_on_the_results": {"notes": ["Aligned by the mean electrostatic potential, HSE06's valence-band top lies 0.09 eV below r²SCAN+rVV10's, and its conduction-band bottom 0.05 eV above r²SCAN+rVV10's, whose gap is 1.10 eV with the supercell's settings. These values leave out spin–orbit coupling, which narrows the ground state's gap by 0.26 eV. Unless it is said below, a deep level stays put while those edges move, so its depth changes by that edge's shift.", "The level (+1/−1) is where those two charges cross, but the charge 0 may be stable between them, since the search for a trapped electron found only one that has at most a quarter of its orbital on any one atom, and whose depth this method can't give. The charge of −1 may not be stable at all, since the state at a charge of 0 may lie lower.", "At a charge of +1, it has 1 Se at 1.48 Å. At a charge of −1, it has 3 Sc at 2.07 Å and 1 Se at 2.40 Å.", "These further numbers aren't settled. At a charge of 0 the search for a trapped electron found one that is bound by 0.17 eV, but only 15% of it lies on its leading atom. The distortion that traps the electron costs 0.65 eV, so that its light would peak at 0.42 eV.", "The remaining notes are on the crystal's structure and ground state.", "Another structure of this formula, one from Alexandria in space group P2_1/m, lies 14 meV per atom below the crystal."]}, "run_times": {"this_property": ["Our DFT code, r²SCAN single point, 2 runs (5 atoms): 6 s (100 k-points) and 7 s (392 k-points) on 4 vCPUs (AMD EPYC).", "Our DFT code, r²SCAN single point with band energies, 4 runs (5 atoms, 100 k-points): from 7 s (bands at 60 k-points) to 9 s (bands at 19 k-points) on 4 vCPUs (AMD EPYC), summing to 31 s.", "Our DFT code, HSE06 single point with band energies (5 atoms, 121 k-points, bands at 3 k-points): 56 s on 16 vCPUs (AMD EPYC).", "Our DFT code, r²SCAN single point with band energies (5 atoms, 169 k-points, bands at 4 k-points): 7 s on 4 vCPUs (AMD EPYC).", "Our DFT code, r²SCAN DFPT Γ-point phonons, permittivity and Born charges with their ground state (5 atoms, 242 k-points, further k-points of its own for the field's response): 38 s on 16 vCPUs (AMD EPYC).", "pydefect, finite-size charge corrections, 14 runs: 2 to 4 s each on 4 vCPUs (Intel Xeon), summing to 38 s.", "Its runs, timed or not, include those on the perfect crystal, and any on an element, but not those behind its hull of competing phases."]}}